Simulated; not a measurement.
{"material": "amorphous SiO₂/largely crystalline HfO₂ with an oxide layer of 75% Zr and 25% Mg", "family": "dipole layers between amorphous silica and largely crystalline hafnia", "design": {"dopant": "Mg", "codopant": "Zr", "share": 75}, "added_cations_1e14_per_cm2": {"Mg": 1.81, "Zr": 5.44}, "method": "Learned potentials made this structure. NEP89 quenched the two films, and PET-MAD relaxed them, and then, with every mass set to 25 u, melted the middle of the stack at 5000 K, held it at 3200 K for 4.5 ps, cooled it to 1400 K in 9 ps and then to 100 K, and relaxed it. r²SCAN at 500 eV (PAW, Γ point, dipole correction) then relaxed it for up to 12 steps, towards 0.12 eV/Å. Atoms tagged 0 stayed where the potentials put them, and those tagged 2 moved as one body. The undoped stacks' and crystalline oxides' values were calculated beforehand in the DFT code, with the same PAW files. A threshold shift is the vacuum step of a blank, which is the same stack with a layer of HfO₂, less this stack's.", "check_against_measurements": "This method missed its check: for six elements, differences between mean shifts were 0.32 V off, where 0.25 was allowed and predicting no change gives 0.44. That supports a large change's direction, and not its size. The other quantities are unchecked. No measured shift was compared for Zr.", "limits": "There is no silicon channel, gate metal or fixed charge, and the layer was put at the interface by hand. The potentials have no explicit long-range electrostatics. PET-MAD's energies favour large dipoles more than r²SCAN's do, so it probably exaggerates differences between layers. The slab's free faces can set its gap. The melt's height is fixed by an assumed volume for each oxide, which the added thickness mostly repeats.", "note": "This is one small glass. Its step scatters from glass to glass by 0.6 to 1.2 V, depending on the layer, so only the mean of many is a prediction. A state's shares are as the DFT code divides it among the atoms, and another division would give other shares.", "zero_of_the_shifts": "The blank only adds HfO₂ to HfO₂, which should shift nothing, yet its vacuum step lies 0.26 ± 0.05 V from that of the stack with no layer, for an unknown cause. So the zero of these shifts is unsure by about that much, and those from the blank were mostly more negative than the measured ones. This layer's mean shift is negative from the blank and positive from the stack with no layer, so the calculation doesn't show which way it moves a threshold.", "threshold_shift_of_all_cells_V": {"mean": -0.092, "standard_error": 0.061, "cells": 128, "mean_from_the_stack_with_no_layer": 0.173}, "r2SCAN": {"vacuum_step_hafnia_less_silica_eV": -1.413, "slab_gap_eV": 3.774, "highest_filled_state_shares": {"Si": 0.0, "O": 0.95, "Hf": 0.03, "Zr": 0.02, "Mg": 0.0}, "lowest_empty_state_shares": {"Si": 0.0, "O": 0.41, "Hf": 0.59, "Zr": 0.01, "Mg": 0.0}, "threshold_shift_V": -0.382, "largest_force_left_eV_per_angstrom": 0.065, "dopants": {"Mg": {"effective_coordination_number": 3.45, "oxygen_bond_angstrom": 1.976, "share_of_its_oxygens_on_Si": 0.67, "share_of_its_oxygens_on_Hf": 0.33}, "Zr": {"effective_coordination_number": 4.87, "oxygen_bond_angstrom": 2.048, "share_of_its_oxygens_on_Si": 0.32, "share_of_its_oxygens_on_Hf": 0.6}}, "Si_O_Si_bridges": 43, "oxygens_on_one_Si": 10, "O_O_bonds": 0}, "structure_from_the_learned_potentials": {"cell_angstrom": [10.5, 10.5, 29.0], "elements": "Si O O Si O O Si O O O O O O O O O O O Si Si O Si O O O O Si Si O O Si O O Si Si O Si O Si Si O O O O Si Si O O O O O O O Si Si O O O Si Si Si O O Si O O O Si O O O Si O O O O Hf O O O O Hf O O O O Hf O O O O O O Hf O Hf O O Hf O O O O Hf Hf Hf Hf Hf O Hf Hf Hf Hf O Hf Hf Hf O Hf O O O O Hf O Hf O O O O O O O O O O Hf O O Hf O Hf O O Zr O Zr O O O Mg O O O O O Zr O Zr O Zr O O Mg O Zr", "tags": "0010011010001101100100001001101110110010011110000110110111001001011101011112112111121122221212222122122211212111212211221112211122121222112221121111111111111111111111", "positions_angstrom": [[9.808, 4.388, 6.125], [6.827, 3.411, 7.919], [1.371, 7.614, 14.331], [0.954, 9.727, 6.572], [6.502, 7.398, 5.576], [5.015, 6.884, 9.956], [2.922, 4.467, 9.276], [2.878, 5.903, 8.481], [8.485, 7.888, 9.871], [0.759, 0.532, 5.587], [5.803, 4.938, 6.128], [9.678, 7.114, 7.58], [6.15, 4.6, 10.356], [6.526, 0.328, 16.63], [9.866, 4.404, 7.74], [3.013, 8.312, 9.349], [9.071, 1.465, 12.296], [4.779, 7.23, 7.414], [6.358, 0.833, 6.56], [8.487, 10.485, 12.5], [8.28, 4.0, 5.731], [10.03, 7.358, 6.017], [0.396, 3.266, 5.632], [7.738, 0.859, 7.459], [6.05, 2.199, 12.575], [0.888, 8.255, 5.891], [6.811, 3.658, 6.322], [9.498, 9.124, 10.266], [2.218, 9.92, 11.233], [4.859, 0.7, 7.276], [10.358, 4.235, 9.282], [1.886, 7.389, 11.676], [4.66, 10.182, 14.499], [3.263, 0.778, 7.711], [5.836, 3.454, 9.216], [3.213, 4.657, 10.872], [3.914, 7.117, 8.757], [10.159, 9.804, 7.594], [6.078, 1.177, 11.307], [6.037, 6.415, 6.772], [4.265, 3.652, 8.738], [1.236, 3.546, 15.805], [6.122, 2.01, 9.933], [1.466, 3.817, 9.148], [5.778, 6.026, 11.078], [0.844, 1.93, 6.437], [7.196, 6.24, 7.93], [6.655, 10.052, 5.579], [10.175, 5.834, 5.45], [9.669, 3.002, 10.182], [8.299, 3.979, 12.345], [2.39, 1.992, 7.0], [0.462, 8.64, 9.843], [3.099, 0.726, 10.952], [7.415, 8.677, 5.974], [9.418, 9.328, 11.86], [9.983, 5.544, 10.072], [3.158, 1.002, 9.343], [9.21, 0.554, 8.106], [8.287, 7.394, 8.349], [9.47, 2.951, 11.802], [6.299, 2.237, 5.716], [8.869, 8.301, 5.329], [1.906, 8.513, 10.525], [10.222, 1.77, 7.637], [10.282, 8.002, 19.421], [4.649, 0.393, 11.459], [3.47, 4.946, 12.428], [7.6, 8.695, 7.616], [9.052, 0.074, 9.643], [2.43, 9.941, 7.24], [1.084, 6.791, 12.987], [2.363, 8.013, 19.455], [6.281, 7.566, 19.996], [6.276, 4.641, 19.986], [6.286, 9.021, 23.659], [4.404, 7.415, 19.585], [6.592, 4.148, 17.244], [2.788, 9.024, 23.661], [1.281, 6.138, 17.523], [4.651, 9.11, 18.398], [5.703, 2.277, 17.063], [8.315, 2.57, 15.124], [4.532, 6.619, 21.657], [5.561, 2.434, 15.025], [1.249, 9.138, 17.009], [4.53, 2.621, 23.233], [9.784, 6.582, 23.618], [1.034, 9.343, 21.848], [2.784, 3.769, 23.671], [2.676, 1.684, 14.907], [6.282, 1.328, 23.604], [0.294, 3.283, 12.643], [2.784, 10.458, 22.128], [1.026, 1.373, 21.648], [6.286, 10.459, 22.131], [4.53, 1.368, 21.648], [4.771, 5.931, 12.431], [9.785, 10.463, 22.134], [9.786, 9.026, 23.666], [9.326, 0.382, 17.322], [4.535, 9.341, 21.842], [8.034, 1.372, 21.652], [4.536, 7.875, 23.238], [4.496, 0.46, 19.342], [7.891, 4.102, 18.963], [1.032, 2.621, 23.238], [6.332, 6.093, 16.763], [6.279, 3.77, 23.661], [1.004, 6.382, 19.444], [8.219, 7.398, 19.6], [4.99, 9.347, 16.281], [8.037, 7.875, 23.239], [2.953, 5.546, 20.022], [6.282, 5.209, 22.137], [2.783, 5.21, 22.144], [4.182, 4.216, 18.996], [10.069, 6.454, 12.874], [1.035, 7.877, 23.243], [9.782, 1.33, 23.609], [8.006, 9.079, 18.662], [1.198, 1.133, 18.045], [3.991, 3.599, 17.058], [9.784, 5.212, 22.144], [8.038, 6.621, 21.656], [2.39, 2.323, 16.915], [10.079, 0.215, 20.004], [4.045, 0.87, 17.261], [8.035, 4.095, 21.851], [8.038, 9.344, 21.846], [9.621, 5.502, 19.948], [2.784, 6.582, 23.614], [9.542, 2.918, 19.452], [2.78, 1.328, 23.599], [1.033, 4.096, 21.856], [6.287, 6.579, 23.609], [1.867, 7.509, 16.211], [2.626, 0.145, 20.022], [4.53, 4.092, 21.846], [8.032, 2.623, 23.238], [9.782, 3.772, 23.67], [0.765, 2.128, 19.716], [4.978, 2.392, 19.092], [1.03, 6.624, 21.66], [7.055, 3.504, 13.996], [7.11, 10.485, 11.615], [4.293, 1.417, 13.686], [3.761, 7.796, 16.098], [7.427, 2.18, 18.261], [8.315, 10.143, 14.054], [8.857, 5.92, 11.557], [6.32, 0.129, 20.048], [2.082, 5.412, 13.19], [7.023, 6.644, 11.894], [2.277, 3.256, 18.974], [4.772, 6.079, 18.096], [8.214, 0.463, 19.102], [7.89, 6.124, 18.026], [8.294, 0.678, 15.78], [6.344, 7.865, 15.67], [1.069, 9.553, 18.908], [2.732, 1.768, 12.125], [6.641, 5.327, 14.807], [6.428, 6.993, 13.798], [3.744, 3.7, 13.408], [1.721, 3.267, 13.95]]}, "structure_after_r2SCAN": {"cell_angstrom": [10.5, 10.5, 29.0], "elements": "Si O O Si O O Si O O O O O O O O O O O Si Si O Si O O O O Si Si O O Si O O Si Si O Si O Si Si O O O O Si Si O O O O O O O Si Si O O O Si Si Si O O Si O O O Si O O O Si O O O O Hf O O O O Hf O O O O Hf O O O O O O Hf O Hf O O Hf O O O O Hf Hf Hf Hf Hf O Hf Hf Hf Hf O Hf Hf Hf O Hf O O O O Hf O Hf O O O O O O O O O O Hf O O Hf O Hf O O Zr O Zr O O O Mg O O O O O Zr O Zr O Zr O O Mg O Zr", "tags": "0010011010001101100100001001101110110010011110000110110111001001011101011112112111121122221212222122122211212111212211221112211122121222112221121111111111111111111111", "positions_angstrom": [[9.808, 4.388, 6.125], [6.827, 3.411, 7.919], [1.435, 7.712, 14.17], [0.954, 9.727, 6.572], [6.502, 7.398, 5.576], [5.032, 6.882, 9.929], [2.923, 4.464, 9.261], [2.878, 5.903, 8.481], [8.514, 7.877, 9.864], [0.759, 0.532, 5.587], [5.803, 4.938, 6.128], [9.678, 7.114, 7.58], [6.15, 4.581, 10.347], [6.643, 0.392, 16.506], [9.866, 4.404, 7.74], [3.048, 8.339, 9.327], [9.076, 1.442, 12.241], [4.779, 7.23, 7.414], [6.358, 0.833, 6.56], [8.494, 10.458, 12.425], [8.28, 4.0, 5.731], [10.03, 7.358, 6.017], [0.396, 3.266, 5.632], [7.738, 0.859, 7.459], [6.12, 2.189, 12.48], [0.888, 8.255, 5.891], [6.811, 3.658, 6.322], [9.531, 9.116, 10.229], [2.233, 9.908, 11.234], [4.859, 0.7, 7.276], [10.387, 4.209, 9.261], [1.895, 7.341, 11.568], [4.771, 10.23, 14.372], [3.263, 0.778, 7.711], [5.832, 3.444, 9.204], [3.21, 4.673, 10.847], [3.914, 7.117, 8.757], [10.159, 9.804, 7.594], [6.1, 1.147, 11.238], [6.037, 6.415, 6.772], [4.265, 3.652, 8.738], [1.277, 3.547, 15.686], [6.114, 1.978, 9.866], [1.487, 3.782, 9.112], [5.796, 6.022, 11.042], [0.844, 1.93, 6.437], [7.196, 6.24, 7.93], [6.655, 10.052, 5.579], [10.175, 5.834, 5.45], [9.681, 2.954, 10.108], [8.331, 3.969, 12.237], [2.39, 1.992, 7.0], [0.493, 8.657, 9.783], [3.102, 0.719, 10.934], [7.415, 8.677, 5.974], [9.468, 9.317, 11.821], [10.046, 5.509, 10.077], [3.15, 0.997, 9.332], [9.21, 0.554, 8.106], [8.287, 7.394, 8.349], [9.486, 2.918, 11.725], [6.299, 2.237, 5.716], [8.869, 8.301, 5.329], [1.924, 8.522, 10.484], [10.222, 1.77, 7.637], [10.384, 8.045, 19.24], [4.659, 0.394, 11.422], [3.492, 4.982, 12.39], [7.6, 8.695, 7.616], [9.064, 0.067, 9.635], [2.43, 9.941, 7.24], [1.098, 6.797, 12.904], [2.464, 8.058, 19.222], [6.388, 7.646, 19.809], [6.406, 4.705, 19.78], [6.396, 9.04, 23.447], [4.507, 7.472, 19.399], [6.702, 4.209, 17.073], [2.898, 9.042, 23.449], [1.358, 6.167, 17.318], [4.752, 9.174, 18.243], [5.831, 2.339, 16.918], [8.36, 2.612, 14.997], [4.642, 6.637, 21.445], [5.62, 2.496, 14.893], [1.285, 9.18, 16.814], [4.641, 2.639, 23.021], [9.894, 6.601, 23.406], [1.144, 9.361, 21.636], [2.894, 3.788, 23.459], [2.739, 1.698, 14.8], [6.392, 1.346, 23.392], [0.316, 3.265, 12.54], [2.895, 10.476, 21.916], [1.137, 1.391, 21.436], [6.396, 10.477, 21.919], [4.64, 1.386, 21.435], [4.783, 5.974, 12.384], [9.896, 10.481, 21.922], [9.896, 9.044, 23.454], [9.444, 0.461, 17.17], [4.645, 9.359, 21.63], [8.145, 1.39, 21.44], [4.646, 7.893, 23.026], [4.592, 0.53, 19.17], [8.04, 4.174, 18.771], [1.142, 2.639, 23.026], [6.447, 6.15, 16.603], [6.389, 3.788, 23.449], [1.104, 6.427, 19.232], [8.318, 7.464, 19.403], [5.092, 9.402, 16.151], [8.147, 7.893, 23.026], [3.049, 5.59, 19.816], [6.393, 5.228, 21.925], [2.893, 5.228, 21.931], [4.304, 4.277, 18.811], [10.082, 6.444, 12.851], [1.145, 7.895, 23.031], [9.892, 1.348, 23.396], [8.125, 9.138, 18.458], [1.311, 1.165, 17.863], [4.095, 3.663, 16.89], [9.894, 5.231, 21.932], [8.148, 6.639, 21.444], [2.503, 2.366, 16.772], [10.184, 0.254, 19.81], [4.165, 0.927, 17.104], [8.145, 4.113, 21.639], [8.148, 9.362, 21.634], [9.731, 5.53, 19.735], [2.895, 6.6, 23.402], [9.675, 2.962, 19.266], [2.89, 1.346, 23.387], [1.144, 4.114, 21.644], [6.398, 6.597, 23.396], [1.944, 7.566, 16.041], [2.724, 0.186, 19.824], [4.64, 4.11, 21.634], [8.143, 2.642, 23.026], [9.892, 3.79, 23.458], [0.886, 2.162, 19.527], [5.102, 2.456, 18.919], [1.14, 6.642, 21.448], [7.095, 3.554, 13.888], [7.125, 10.441, 11.525], [4.356, 1.454, 13.593], [3.833, 7.881, 15.943], [7.55, 2.25, 18.102], [8.281, 10.091, 13.964], [8.89, 5.886, 11.526], [6.423, 0.186, 19.846], [2.098, 5.427, 13.149], [7.06, 6.642, 11.817], [2.409, 3.279, 18.82], [4.884, 6.145, 17.92], [8.31, 0.522, 18.934], [8.015, 6.195, 17.83], [8.399, 0.71, 15.637], [6.444, 7.935, 15.549], [1.157, 9.597, 18.708], [2.742, 1.789, 12.072], [6.722, 5.401, 14.654], [6.522, 7.099, 13.694], [3.793, 3.728, 13.343], [1.756, 3.262, 13.838]]}, "run_times": ["melt and quench of 2 cells with the learned potential PET-MAD, 64 runs (166 atoms): 2,265 to 5,915 s each on 4 vCPUs (AMD EPYC, Intel Xeon).", "r²SCAN relaxation, 128 runs (166 atoms): 116 to 1,186 s each on 16 vCPUs (AMD EPYC, Intel Xeon).", "HSE06 single point, 4 runs (166 atoms): 663 to 795 s each on 16 vCPUs (AMD EPYC, Intel Xeon)."]}